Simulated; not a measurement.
{"formula": "Ba12Au6N", "space_group": "R-3", "property": "orbital make-up of the electronic states", "method": {"name": "r²SCAN, with Löwdin's projections of the states", "program": "our DFT code", "known_error": "In our tests on 61 crystals, our DFT code and VASP agreed within 0.05 eV on a centre and 1 point on a share nine times in ten, but another choice of orbitals often changes a share by 10 to 60% of itself, and typically moves a centre by 0.1 eV, or by 0.3 for an early metal's d and 0.7 for a metal's p."}, "notes": ["Our DFT code projects the states on free atoms' orbitals, made orthogonal by Löwdin's method, and our own script averages over energy, so counts and shares are approximate.", "A shell's centre is the mean energy of the middle 80% of its filled states, over all its element's atoms, and its marks are the means around their 10% and 90% points. Its count includes its share of the bonds, so a formally empty shell has one too.", "What a shell has below the lowest energy that is counted, as in the 2s bands of N, O and F, is left out, so its count can be short.", "Energies are from the Fermi level, and states are counted down to −12 eV, or −17 for Ba 5p. A shell may have gaps between its marks, so its centre is a mean and needn't be a level. Weight in a distant band can pull a mark far out, and the centre too.", "Densities of states are of both spins, and are converged to about 5%, except beside narrow peaks and in dips. Those at the Fermi level are averaged over about 0.1 eV, so beside a steep edge they take in its tail.", "The rest of the states lies in shells that aren't named, such as most elements' outer s, or in no orbital, as between the atoms. Most metals' empty p shells aren't projected on, so their neighbours' counts and shares take in part of that weight.", "The empty d shell of Ba is projected on for the shares, and not for the counts.", "The d shell of Ba is wide enough to take in part of the neighbours' states, so its weight at the Fermi level can be too high.", "These states are calculated without spin–orbit coupling, which would split Au 5d and Ba 5p."], "values": {"filled_shells": {"Ba 5p": {"electrons_per_atom": 6.0, "centre_eV": -14.53, "lower_mark_eV": -14.9, "upper_mark_eV": -14.2}, "Au 5d": {"electrons_per_atom": 9.8, "centre_eV": -4.82, "lower_mark_eV": -4.9, "upper_mark_eV": -4.7}, "N 2p": {"electrons_per_atom": 4.8, "centre_eV": -2.19, "lower_mark_eV": -2.3, "upper_mark_eV": -1.7}}, "states_at_the_fermi_level_per_eV_per_atom": 0.66, "mean_states_per_eV_per_atom_in_ranges_from_the_fermi_level": {"−1.5 to 0 eV": 0.53, "−0.3 to 0 eV": 0.37, "0 to 0.3 eV": 1.04, "0 to 1.5 eV": 1.24}, "shares_at_the_fermi_level_percent": {"Ba 5d": 74, "Au 5d": 1, "N 2p": 1, "the rest": 24}, "states_at_the_fermi_level_per_eV_per_atom_of_its_element": {"Ba 5d": 0.77, "Au 5d": 0.026, "N 2p": 0.093}}, "structure": {"cell": {"a": 14.13, "c": 13.55}, "sites": [["Ba", "18f", 0.0297, 0.2207, 0.3978], ["Ba", "18f", 0.0439, 0.185, 0.8886], ["Au", "18f", 0.0528, 0.2725, 0.6482], ["N", "3a", 0, 0, 0]], "relaxed_in": "r²SCAN", "starting_structure": "a calculated one from the Alexandria database"}, "ground_state": {"method": "r²SCAN", "program": "our DFT code", "energy_above_hull_meV_per_atom": 23, "magnetic_order": "none"}, "notes_on_the_results": {"notes": ["Within 1.5 eV of the Fermi level the density of states, per eV and atom and averaged over about 0.1 eV, is highest (1.47) at +1.20 eV. Unaveraged, it is under 0.002, as in a gap or a very light band, from about −2.08 to −1.43 eV."]}, "run_times": {"this_property": ["Our DFT code, r²SCAN single point with density of states, 2 runs (19 atoms, 4×4×4 k-mesh, 8×8×8 k-mesh for the density of states): 71 s to 2.2 min each on 16 vCPUs.", "Of these, the runs added for the analysis of the shells (methods run: r²SCAN) used 19 vCPU-minutes.", "Of these, the runs added for the analysis of the Fermi level (methods run: r²SCAN) used 35 vCPU-minutes.", "A calculation may also rest on runs that weren't added for it."]}}